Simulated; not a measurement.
{"formula": "GaAlN2", "space_group": "Pmc2_1", "property": "point defect", "of": {"defect": "Mg on Al's site"}, "method": {"name": "r²SCAN supercell at one k-point, searched from several starting structures in PBEsol, corrected for its size, and set against HSE06's band edges", "program": "VASP 6.6.1, with our DFT code for the band edges and the permittivity, and pydefect 0.10.1 for the correction", "known_error": "Twenty-four acceptors' levels were 0.26 eV from measured ones on average, and mostly too deep, and localised holes were up to 0.8 eV too deep; formation energies were 0.5 eV off for Schottky and Frenkel pairs, nearly all in halides, and a like calculation of neutral oxygen vacancies was 0.8 eV off."}, "notes": ["Charges from +1 to −1 were calculated, in a supercell of 64 atoms whose images lie 9.8 Å apart. There, at one mean-value k-point, away from Γ, VASP relaxed seven defect structures with PBEsol, and then, with r²SCAN, the best at each charge that the defect held. A relaxation stops, often at its first step in the second functional, once it is predicted to gain under 4 meV more in the first or 8 meV in the second, and that gain is counted. One that runs out of steps may have up to 50 meV left. The size correction (after Kumagai and Oba) uses a static permittivity of 8.6 to 9.7 by axis.", "The remaining notes are on the crystal's structure and ground state.", "The gap in r²SCAN is typically 20 to 30% too narrow, by our tests."], "caution": "Some of these results are doubtful; see the notes after them.", "values": {"host_band_gap_eV": 4.38, "stable_charges": [0, -1], "further_charges_may_be_stable": true, "transition_levels": [{"charges": "0/-1", "above_valence_band_eV": 0.77, "below_conduction_band_eV": 3.61, "kind": "hole localised at the defect"}], "formation_energy_with_fermi_level_at_valence_band_top_eV": {"0": 2.22, "-1": 2.98}, "formation_energy_with_fermi_level_in_mid_gap_eV": 0.79, "growth_for_these_energies": {"favours_the_defect": "most", "chemical_potentials_from_elements_at_0_K_eV": {"Mg": -0.85, "Al": -2.23}, "in_equilibrium_with": ["N₂ gas at 1000 K and 1 bar", "solid GaN from the Materials Project", "solid Mg₃N₂ from the Materials Project"]}, "unpaired_electrons": {"0": 1, "-1": 0}}, "structure": {"cell": {"a": 3.145, "b": 5.438, "c": 5.093}, "sites": [["Ga", "2a", 0, 0.1683, 0], ["Al", "2b", 0.5, 0.3342, 0.4995], ["N", "2a", 0, 0.1734, 0.385], ["N", "2b", 0.5, 0.3404, 0.8712]], "relaxed_in": "r²SCAN", "starting_structure": "an ordered model of a disordered alloy, made by putting other elements into a structure from the Materials Project or the Crystallography Open Database and relaxing it with the learned potential PET-OMat"}, "ground_state": {"method": "r²SCAN", "program": "our DFT code", "energy_above_hull_meV_per_atom": 3, "magnetic_order": "none"}, "notes_on_the_results": {"notes": ["Aligned by the mean electrostatic potential, HSE06's valence-band top lies 0.62 eV below r²SCAN's, and its conduction-band bottom 0.20 eV above r²SCAN's, whose gap is 3.57 eV with the supercell's settings. Unless it is said below, a deep level stays put while those edges move, so its depth changes by that edge's shift.", "At the level (0/−1) the hole is localised on a single N (one with 1 Al, 2 Ga and 1 Mg neighbours). Its energy is taken from the orbital that it empties, in the distorted cell with that orbital filled, since r²SCAN would spread it out, and moves with the valence-band top from r²SCAN to HSE06. In our tests holes that spread this far over their neighbours came out 0.2 to 0.3 eV too deep in a cell of the usual size. It isn't known whether the defect can turn positive, since no starting structure put a second hole into the first one's distortion.", "At a charge of −1, it has 4 N at 2.02 Å, where Al had 4 N at 1.89 Å. At a charge of 0 the defect has the localised hole. 54% of its orbital is on one N. The N's bond to Al, of 1.84 Å, lengthens by 0.05 Å, its 2 bonds to Ga, of 1.91 Å, lengthen by 0.04 Å, and its bond to Mg, of 2.03 Å, lengthens by 0.16 Å.", "These energies put the crystal 3 meV per atom above its competing phases of other formulas, which is within the functional's error, so it is taken as level with them, which narrows the chemical potentials' range or fixes them.", "The following capture's numbers are only for information, and aren't settled, since the carrier is loosely trapped, and in GaN such a one's emission came out 0.8 eV too low. At a charge of 0 the defect can capture an electron from the conduction-band bottom, which frees 3.61 eV. The atoms then move, by 1.1 amu^½ Å in mass-weighted distance, and give 0.57 eV to phonons, so the emission peaks at 3.04 eV. Of that relaxation, 0.19 eV is the correction for the cell's size, mostly for the ions' polarisation beyond it. The motion and its forces are only those within the cell. By the forces that set off that motion, the phonons' mean energy is 67 meV, and so the Huang–Rhys factor is 8.5. That makes the band 0.46 eV wide at half its height in the cold, and 0.49 eV at 300 K. The two states' parabolas cross 4.1 eV up, which is the classical barrier to capture without light. Any error in HSE06's gap passes into these energies.", "N₂ is taken as no richer than at 1000 K and 1 bar, and all else is at 0 K. With the Fermi level less than 1.40 eV below the conduction-band bottom its energy is below zero, so it would form until it had pushed the Fermi level back.", "Only the nearest neighbours are listed, so longer bonds may be left out. HSE06 often makes so wide a gap too narrow, by a few tenths of an eV or, in the widest, by over 2 eV, so levels may lie further from one edge or both than is given, and one just inside the true gap may be missed. The edges' error also passes into the formation energies of charged states, and of those with a shallow or localised carrier."]}, "run_times": {"this_property": ["Our DFT code, r²SCAN single point (8 atoms, 108 k-points): 5 s on 4 vCPUs (AMD EPYC).", "Our DFT code, HSE06 single point (8 atoms, 72 k-points): 9 s on 16 vCPUs (AMD EPYC).", "Our DFT code, r²SCAN single point with band energies (8 atoms, 250 k-points, bands at 4 k-points): 7 s on 4 vCPUs (AMD EPYC).", "Our DFT code, r²SCAN DFPT Γ-point phonons, permittivity and Born charges with their ground state (8 atoms, 108 k-points, further k-points of its own for the field's response): 10 s on 16 vCPUs (AMD EPYC).", "pydefect, finite-size charge corrections, 9 runs: 2 to 3 s each on 4 vCPUs (AMD EPYC), summing to 20 s.", "Its runs, timed or not, include those on the perfect crystal, and any on an element, but not those behind its hull of competing phases."]}}